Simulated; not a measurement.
{"material": "amorphous La₆₁Al₃₉ oxynitride with 5% N", "nominal_atomic_percent": {"Al": 15.83, "La": 24.76, "N": 2.97, "O": 56.44}, "how_its_cells_were_made": "The learned potential PET-MAD-S 1.6 cooled 6 melts of about 101 atoms (starting temperature 3300 to 4100 K) at 73 to 89 K/ps, with its pressure corrected to DFT's, to 45% of their starting temperature, and then to 300 K in a few ps. VASP, in r²SCAN+rVV10 without spin, then relaxed each glass's atoms and volume at 0 K. Springs kept the hot anions from pairing. So fast a quench leaves more disorder than a real glass has, and the composition may really crystallise or unmix.", "cell": "Number 3 of 6. One cell's values scatter about the glass's.", "atoms_in_the_cell": {"Al": 16, "La": 25, "N": 3, "O": 57}, "structure": {"method": "A learned potential's quench, last relaxed in r²SCAN+rVV10 by our DFT code.", "cubic_cell_side_angstrom": 11.422, "positions_angstrom": {"Al": [[9.49, 8.08, 2.0], [9.47, 8.27, 9.42], [1.34, 9.28, 1.51], [7.8, 2.3, 11.37], [8.07, 10.58, 3.88], [9.79, 11.02, 9.38], [2.34, 10.74, 4.16], [4.98, 2.59, 10.45], [2.19, 3.41, 7.3], [0.71, 10.62, 10.2], [11.33, 3.69, 5.29], [5.77, 4.41, 3.43], [1.0, 1.86, 2.89], [8.97, 9.78, 6.67], [8.77, 1.81, 5.27], [7.4, 1.87, 2.81]], "La": [[5.05, 1.74, 5.19], [6.99, 0.61, 8.58], [9.72, 6.33, 6.71], [4.56, 9.64, 6.09], [1.11, 8.41, 7.83], [7.22, 7.39, 4.19], [3.53, 6.19, 5.83], [3.62, 9.13, 10.42], [8.87, 5.15, 10.14], [6.91, 9.55, 0.33], [10.06, 11.32, 1.19], [11.34, 0.0, 5.93], [9.55, 4.75, 2.59], [2.42, 4.64, 2.32], [3.38, 0.89, 8.38], [6.35, 5.77, 0.68], [4.39, 0.84, 1.58], [1.23, 2.57, 11.12], [6.68, 4.2, 7.28], [6.42, 7.69, 8.54], [0.42, 6.56, 11.31], [0.45, 7.34, 4.01], [3.6, 5.56, 9.74], [10.45, 2.68, 8.39], [4.09, 7.94, 2.44]], "N": [[8.55, 9.69, 2.31], [10.79, 9.48, 9.75], [9.31, 11.37, 7.65]], "O": [[7.98, 3.95, 0.57], [7.3, 6.39, 6.42], [0.88, 3.27, 3.91], [10.89, 4.03, 10.3], [5.19, 0.21, 6.94], [2.02, 10.44, 9.04], [10.39, 6.8, 9.04], [2.02, 4.82, 11.4], [8.38, 2.42, 9.7], [11.12, 0.69, 10.05], [8.62, 8.53, 7.86], [4.83, 4.15, 11.15], [7.38, 2.05, 6.34], [11.25, 1.88, 1.6], [9.03, 4.47, 7.79], [4.92, 7.92, 4.64], [4.06, 7.89, 7.53], [4.7, 5.4, 2.4], [1.31, 10.66, 0.43], [1.21, 6.95, 6.17], [7.68, 9.61, 5.39], [2.18, 10.22, 5.87], [2.99, 2.11, 6.39], [3.53, 1.57, 10.73], [6.81, 0.38, 3.58], [2.51, 2.18, 2.01], [6.34, 7.79, 1.91], [7.26, 5.27, 3.12], [5.32, 2.44, 8.72], [6.17, 1.58, 11.26], [2.01, 7.33, 9.62], [5.69, 9.97, 9.39], [9.33, 0.2, 4.63], [6.59, 5.48, 9.22], [8.5, 11.04, 10.58], [4.61, 10.04, 0.98], [4.97, 7.3, 10.7], [2.28, 7.99, 0.82], [9.36, 6.64, 0.89], [10.59, 9.23, 6.08], [0.36, 5.71, 2.16], [8.5, 2.77, 3.82], [1.62, 2.48, 8.72], [11.13, 8.71, 1.7], [8.29, 1.39, 1.39], [3.39, 4.65, 7.61], [5.2, 4.27, 5.09], [2.57, 6.47, 3.76], [10.4, 5.09, 4.85], [2.03, 9.36, 3.12], [0.98, 0.37, 3.81], [9.49, 7.2, 3.54], [5.81, 2.71, 2.83], [0.69, 4.07, 6.78], [10.37, 2.3, 5.89], [3.94, 11.37, 3.96], [8.0, 7.9, 10.34]]}}, "density": {"method": "The volume that VASP's r²SCAN+rVV10 gave after the learned potential's quench.", "known_error": "It was 4% from the measured density (root mean square) in 45 oxide glasses and dense films.", "g_per_cm3": 5.41}, "thermal_conductivity": {"method": "Calculated by the harmonic theory of Allen and Feldman, in r²SCAN+rVV10 without spin, by our plane-wave PAW DFT code. That relaxed the cell's atoms again at its volume, to 0.003 eV/Å, and found its force constants by perturbation theory, at 500 eV and Γ. They were interpolated to 4×4×4 wavevectors, with the long-ranged forces of the Born charges. A mode's diffusivity sums its couplings to the others by the heat flux, and we gave that sum's delta function a Gaussian's standard deviation of 0.99 meV, which is four spacings of the lower half of the modes. The modes have Bose–Einstein statistics, and the structure is frozen at every temperature. Anharmonicity, the long free paths of sound waves, any electrons' heat and a film's interfaces are left out.", "known_error": "It usually reads low, and it failed its check on films. For about 55 bulk oxide glasses at room temperature, it gave a median 0.8 of the measured value, and 0.65 to 1.1 for eight in ten. About a quarter of those were measured as diffusivities, which we multiplied by our own heat capacities. For 19 oxide and nitride films the median was 0.8 too, but that range was 0.5 to 1.6, and it predicted the changes between one laboratory's films no better than assuming none. In–Zn and In–Ga–Zn oxides read 0.45 to 0.75, and no oxide of Hf or Zr could be checked. Other temperatures are nearly unchecked, and the cold values can be much lower still, as Si₃N₄'s was at 100 K.", "at_300_k_w_per_m_k": 0.74, "along_x_y_and_z_at_300_k_w_per_m_k": [0.746, 0.704, 0.771], "by_temperature_w_per_m_k": {"100 K": 0.386, "150 K": 0.53, "200 K": 0.629, "250 K": 0.695, "300 K": 0.74, "400 K": 0.795, "500 K": 0.825, "600 K": 0.842}}, "dielectric_response": {"method": "Perturbation theory in r²SCAN+rVV10 by our DFT code, on a shifted 2×2×2 mesh, with the ions' part from the harmonic modes at Γ. One soft mode can dominate that part in a cell.", "known_error": "These weren't themselves checked against measurements. In 356 oxide cells both constants were a median 2% above those of a method in VASP, whose static constant erred by about 25% against measured oxides. That one was 1.6 to 1.8 times too high for five of nine films with much La or Zr, and only 0.4 to 0.6 of the four highest measured constants, those of Nb₂O₅, SrTa₂O₆, LaLuO₃ and a bismuth borate.", "electronic_dielectric_constant": 3.91, "static_dielectric_constant": 19.5, "mean_born_charges_e": {"Al": 2.59, "La": 4.03, "N": -2.57, "O": -2.36}}, "run_times": ["r²SCAN+rVV10 relaxation, perturbation theory with a field and Allen–Feldman sums in our DFT code (101 atoms): 548 s on 16 vCPUs (AMD EPYC)."]}